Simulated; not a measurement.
{"formula": "La5YAg6", "space_group": "Cmmm", "property": "electric field gradients and quadrupole couplings", "method": {"name": "r²SCAN", "program": "dft", "known_error": "In our tests on 74 crystals, 83 quadrupole couplings of various elements lay typically 10% from the measured ones, and within 25% four times in five, though small ones can be far off."}, "notes": ["The gradients are for atoms at rest. Vzz is the tensor's principal value of largest size. A coupling is the size of eQVzz/h, for the isotope's tabulated quadrupole moment Q (Stone, IAEA, INDC(NDS)-0833, 2021). A site's number counts its element's sites in the structure's order."], "caution": "Some of these results are doubtful; see the notes after them.", "structure": {"cell": {"a": 5.339, "b": 16.084, "c": 7.574}, "sites": [["La", "2a", 0, 0, 0], ["La", "4i", 0, 0.3311, 0], ["La", "4j", 0, 0.3326, 0.5], ["Y", "2d", 0, 0, 0.5], ["Ag", "4l", 0, 0.5, 0.2661], ["Ag", "8n", 0, 0.1595, 0.2575]], "relaxed_in": "r²SCAN", "starting_structure": "a calculated one from the Alexandria database"}, "values": {"sites": {"La1": {"Vzz_1e21_V_per_m2": -4.41, "asymmetry": 0.27, "Vzz_axis": "along c", "isotope": "139La", "quadrupole_coupling_size_MHz": 21.9, "highest_NQR_line_MHz": 4.67}, "La2": {"Vzz_1e21_V_per_m2": -0.85, "asymmetry": 0.38, "Vzz_axis": "along c", "isotope": "139La", "quadrupole_coupling_size_MHz": 4.26, "highest_NQR_line_MHz": 0.899}, "La3": {"Vzz_1e21_V_per_m2": 2.05, "asymmetry": 0.11, "Vzz_axis": "along c", "isotope": "139La", "quadrupole_coupling_size_MHz": 10.2, "highest_NQR_line_MHz": 2.19}, "Y": {"Vzz_1e21_V_per_m2": 0.65, "asymmetry": 0.9}, "Ag1": {"Vzz_1e21_V_per_m2": 1.69, "asymmetry": 0.53}, "Ag2": {"Vzz_1e21_V_per_m2": -2.13, "asymmetry": 0.23}}}, "ground_state": {"method": "r²SCAN", "program": "dft", "energy_above_hull_meV_per_atom": 12, "magnetic_order": "none"}, "notes_on_the_results": {"notes": ["At La3, a coarser mesh of k-points changes the gradient by 7%.", "At Y, Ag1 and Ag2, a coarser mesh of k-points may change the gradient by up to a quarter, or by 0.04 × 10²¹ V/m² where it is small.", "Where the asymmetry is near 1, Vzz's sign and axis say little."]}, "run_times": {"this_property": ["r²SCAN single point with electric field gradients, 2 runs (12 atoms): 12 s (270 k-points) and 21 s (560 k-points) on 16 vCPUs (AMD EPYC)."]}}